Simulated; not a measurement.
{"step": "Al(C2H5)2(dmap)* → Al(C2H5)2* + dmap*", "abbreviations": {"dmap": "1-dimethylamino-2-propoxide, C5H12NO"}, "face": "Ni₂Al₃(10-11)", "about": "Part of a network of reactions for the thermal atomic layer deposition of Ni2Al3 on itself. The slab was cut from the crystal at rev-vdW-DF2's lattice (a = 4.023, c = 4.895 Å), and is 8.5 Å thick, with its lowest 56% of atoms held and Al outermost. In rev-vdW-DF2 it had the lowest surface energy of 27 endings of 9 low-index faces that aren't polar, each in its smallest cell, at chemical potentials midway between those of the film's equilibria with its two neighbouring solids. In rev-vdW-DF2's tests of this slab with Cl, CO and an adatom, a finer k-mesh than the energies' moved an energy of adsorption by up to 0.01 eV (0.9%), a wider cell (where the site was the same) by 0.01 eV (0.9%), and more held layers by 0.04 eV (2.9%), where the percentages are of those energies' mean size.", "method": "Plane-wave PAW DFT in our DFT code. rev-vdW-DF2 made the structures and vibrations, from starts that learned potentials proposed, and r²SCAN+rVV10, optB88-vdW and RPBE are single points on those structures. optB88-vdW is close kin to rev-vdW-DF2, so their agreement shows little, and RPBE has no dispersion, so it binds large fragments too weakly. A star marks what is adsorbed. Each fragment is alone in its cell on a clean face, where a film that grows is crowded and rough. Energies are electronic, with no zero-point energy unless they say so. The slab is Al96Ni48, with its lowest 80 atoms held, in a cell of 1.93 nm² by 27.5 Å, with a dipole correction. Its k-mesh is 2×2 shifted for structures and 3×3 for energies, which are extrapolated from a Gaussian smearing of 0.2 eV. Each energy had a search for lower electronic states. rev-vdW-DF2's also tested for a magnet, and the other methods have spin only where it found one. Wavenumbers are with the slab held still, so by the reduced mass the stretch of a bond to one of its atoms is too low, by up to about half where that atom is much the lighter. Reactants and products are each at their lowest found, and apart, from runs that aren't among those timed here. Free molecules and solids were relaxed in rev-vdW-DF2 too, in cells and meshes of their own, and each method has one cutoff for them and the slab. Atoms count as bonded within 1.22 times the sum of their covalent radii plus 0.1 Å, and hollows of different stacking aren't told apart.", "search": "The learned potential PET-MAD began 32 scans, and refined the lowest, which it also tried at 24 other places. Another learned potential climbed from 32 copies of the lowest tops. A second search began from a low pose of Al(C2H5)2(dmap)* that DFT had relaxed. DFT tried 5 of the lowest paths, and a lower one may exist. Moves between sites and conformers are taken to be faster than the step. One calculator jumped between all these structures, which is the likely cause of any warning on its trajectory's energy.", "known_errors": ["Against 15 barriers of small molecules on Ru, Rh, Ir and NiAl, derived from measurements (three are those of functionals that match molecular beams, one of them RPBE), the mean absolute error was 0.41 eV (46% of the mean size) in rev-vdW-DF2, 0.50 (55%) in r²SCAN+rVV10, 0.35 (39%) in optB88-vdW and 0.16 (18%) in RPBE. On average rev-vdW-DF2 put the 7 from the gas 0.56 eV (77%) too low, the 5 splittings on the surface 0.29 eV (31%) too low and the 3 recombinations 0.28 eV (22%) too high. In rev-vdW-DF2, 29 differences between them of over 0.2 eV (0.87 on average) were 58% off, and 86% had the right sign. So rev-vdW-DF2 missed our pass mark (0.2 eV and 25%, with differences under 50% off and 85% right in sign). RPBE met it. Trends between faces are barely tested. No measured case had a halogen, a precursor or a large ligand, or was on Mo or a silicide.", "In all 26 whole reactions that were checked against tabulated enthalpies (of metal halides, carbonyls and RuO₄), all four methods put the way from the gaseous precursor to the film too far uphill, by a mean 1.6 to 1.9 eV a molecule (47% to 57% of the mean size). Their spread doesn't show this error, and how it's shared among the steps is unknown.", "A random 162 steps were searched again on PET-MAD alone, about three times as hard and from another seed. In rev-vdW-DF2 its top was over 0.1 eV lower (about 14% of a typical barrier) in 24, and that much higher in 11. Only 10 of the lower ones were converged saddles that lead to the products, and those were at most 0.5 eV lower.", "As a test of the program alone, VASP made r²SCAN+rVV10 single points on the same structures for 1099 steps of smaller fragments without spin. Its barriers differed from our DFT code's by a mean 0.004 eV (0.6% of their mean size), and by at most 0.03."], "outcome": "The top is a saddle that was converged on DFT's forces, with a negative curvature along its mode. DFT relaxations from its two sides gave the structures before and after it. Those could stop at 0.05 eV/Å, so either may be a shelf and no true minimum.", "top_above_the_reactants_eV": {"rev-vdW-DF2": 0.52, "r²SCAN+rVV10": 0.6, "optB88-vdW": 0.53, "RPBE": 0.34, "range": "0.26 eV, 52% of their mean size (0.08 eV without RPBE)"}, "top_above_the_free_molecule_eV": {"rev-vdW-DF2": -1.44, "r²SCAN+rVV10": -1.46, "optB88-vdW": -1.54, "RPBE": 0.04, "range": "1.58 eV, 141% of their mean size (0.10 eV without RPBE)", "signs": "differ, but only by RPBE's"}, "reaction_energy_eV": {"rev-vdW-DF2": -0.16, "r²SCAN+rVV10": -0.23, "optB88-vdW": -0.08, "RPBE": -0.37, "range": "0.29 eV, 138% of their mean size (0.15 eV without RPBE)", "signs": "agree"}, "rates": {"about": "By transition-state theory, at kT/h over the highest in free energy of the top and the two sides, with no tunnelling, diffusion or count of equivalent paths. Where two fragments meet, a constant is per site, and is to be multiplied by both coverages. The adsorbate's atoms vibrate harmonically on a rigid slab, with imaginary modes and those under 50 cm⁻¹ raised to that, which understates the entropy of what is loosely bound.", "°C": [200, 300, 400], "forward": {"rev-vdW-DF2_zero_point_change_to_the_top_eV": -0.04, "rev-vdW-DF2_prefactor_over_the_top_at_300_°C_per_s": "2.1e+13", "log10_rate_constant_per_s": {"rev-vdW-DF2": [8.1, 9.1, 9.7], "r²SCAN+rVV10": [7.3, 8.4, 9.1], "optB88-vdW": [8.0, 9.0, 9.7], "RPBE": [10.1, 10.7, 11.1], "range": [2.8, 2.3, 2.0], "range_without_RPBE": [0.8, 0.7, 0.6]}}, "backward": {"rev-vdW-DF2_zero_point_change_to_the_top_eV": -0.01, "rev-vdW-DF2_prefactor_over_the_top_at_300_°C_per_s": "1.6e+13", "log10_rate_constant_per_s": {"rev-vdW-DF2": [6.1, 7.4, 8.3], "r²SCAN+rVV10": [4.5, 6.1, 7.2], "optB88-vdW": [6.9, 8.0, 8.8], "RPBE": [5.9, 7.2, 8.1], "range": [2.4, 1.9, 1.6], "range_without_RPBE": [2.4, 1.9, 1.6]}}, "from_the_gas": {"about": "Of an ideal gas that is trapped at every collision, and then either leaves or takes this step, on 15 sites a nm².", "collisions_per_site_and_s_at_10_Pa": [5900.0, 5400.0, 4900.0], "log10_chance_per_collision": {"rev-vdW-DF2": [0.0, 0.0, 0.0], "r²SCAN+rVV10": [0.0, 0.0, 0.0], "optB88-vdW": [0.0, 0.0, 0.0], "RPBE": [-5.9, -5.7, -5.5], "range": [5.9, 5.7, 5.5], "range_without_RPBE": [0.0, 0.0, 0.0]}}}, "in_rev-vdW-DF2": {"apart": {"Al(C2H5)2(dmap)*": "Al to 2 Al; O to 1 Al; N to 1 Al", "Al(C2H5)2*": "Al to 4 Al; C to 1 Al", "dmap*": "O to 2 Al; N to 1 Al"}, "along_the_path": {"before": {"eV_against_the_top_on_the_structures_mesh": -0.56, "parting_Al1–O22_Å": 1.92, "bonded": "Al to 3 Al; O to 1 Al; N to 1 Al"}, "top": {"eV_against_the_top_on_the_structures_mesh": 0.0, "parting_Al1–O22_Å": 3.1, "bonded": "Al to 3 Al; O to 1 Al; N to 1 Al"}, "after": {"eV_against_the_top_on_the_structures_mesh": -0.44, "parting_Al1–O22_Å": 3.79, "bonded": "Al to 4 Al; O to 2 Al; N to 1 Al"}}, "at_the_top": {"bonds_to_the_slab_Å": {"Al1–Al(s)": [2.57, 2.98, 3.03], "O22–Al(s)": [1.78], "N26–Al(s)": [2.27]}, "own_bonds_Å": {"Al1–C2": 2.02, "C2–C5": 1.54, "Al1–C9": 2.01, "C9–C12": 1.53, "C16–C20": 1.53, "C20–O22": 1.41, "C20–C23": 1.53, "C23–N26": 1.5, "N26–C27": 1.49, "N26–C31": 1.48}, "bader_charge_e": -0.74, "bader_charges_e": {"Al1": 1.73, "C2": -0.63, "C5": 0.03, "C9": -0.63, "C12": 0.03, "C16": 0.03, "C20": 0.55, "O22": -1.37, "C23": 0.27, "N26": -1.09, "C27": 0.28, "C31": 0.28}, "work_function_eV": {"clean": 3.88, "with_it": 3.46}, "largest_move_of_a_slab_atom_Å": 0.46, "wavenumbers_cm-1": "78i 42 50 57 62 73 75 79 88 93 97 113 142 154 183 189 219 230 238 244 254 263 270 280 313 346 416 447 465 506 522 552 570 583 632 818 869 874 896 902 918 925 955 964 978 981 991 1050 1070 1093 1120 1143 1145 1146 1161 1198 1206 1213 1267 1291 1318 1349 1350 1353 1363 1380 1387 1393 1405 1414 1418 1422 1430 1430 1431 1436 1440 1443 1445 1446 2763 2872 2891 2897 2899 2900 2903 2911 2930 2932 2940 2943 2951 2965 2968 2970 2991 2994 3007 3022 3025 3031", "structure_Å": "Al1 0.00 0.00 2.28; C2 -1.06 -1.34 3.35; H3 -1.94 -1.75 2.83; H4 -1.45 -0.82 4.25; C5 -0.15 -2.50 3.77; H6 0.74 -2.15 4.32; H7 0.22 -3.06 2.89; H8 -0.67 -3.23 4.43; C9 0.83 1.50 3.33; H10 0.33 1.48 4.32; H11 0.58 2.48 2.89; C12 2.35 1.37 3.51; H13 2.63 0.42 4.01; H14 2.87 1.37 2.53; H15 2.78 2.19 4.10; C16 -2.76 2.82 4.15; H17 -2.01 2.17 4.62; H18 -3.56 3.03 4.87; H19 -2.26 3.77 3.88; C20 -3.32 2.16 2.89; H21 -4.12 2.82 2.48; O22 -2.29 2.06 1.93; C23 -3.91 0.79 3.20; H24 -3.17 0.03 2.93; H25 -4.13 0.68 4.28; N26 -5.18 0.46 2.47; C27 -6.29 1.25 3.07; H28 -7.24 0.97 2.60; H29 -6.13 2.33 2.90; H30 -6.33 1.05 4.16; C31 -5.46 -0.96 2.75; H32 -5.51 -1.13 3.85; H33 -6.42 -1.26 2.30; H34 -4.65 -1.59 2.35; Al(s) -1.46 -1.20 -0.09; Al(s) 0.47 1.67 -0.13; Al(s) 1.27 -0.96 0.26; Al(s) -2.19 1.42 0.27; Al(s) -5.12 0.80 0.23"}}, "notes": ["Whatever has over nine atoms other than H is in a wider cell than the rest. Each energy is taken against its own cell's clean slab.", "No barrier was sought between the gas and its adsorbed state."], "run_times": ["a search for a fragment's poses with the learned potential PET-MAD (178 atoms): 2,500 s on 16 vCPUs (Intel Xeon).", "a search for a step's saddles with the learned potential PET-MAD, 2 runs (178 atoms): 2,712 to 6,962 s each on 16 vCPUs (Intel Xeon).", "rev-vdW-DF2 search for a saddle and its ends in our DFT code, with the learned potential PET-MAD choosing the steps, 2 runs (178 atoms): 1,706 to 1,789 s each on 16 vCPUs (AMD EPYC, Intel Xeon).", "rev-vdW-DF2 relaxation of a slab in our DFT code (144 atoms): 128 s on 16 vCPUs (Intel Xeon).", "rev-vdW-DF2 single point on a slab in our DFT code, with a search for lower electronic states, 2 runs (144 atoms): 99 to 707 s each on 16 vCPUs (AMD EPYC, Intel Xeon).", "r²SCAN+rVV10 single point on a slab in our DFT code, with a search for lower electronic states, 2 runs (144 to 178 atoms): 380 to 1,117 s each on 16 vCPUs (Intel Xeon).", "optB88-vdW single point on a slab in our DFT code, with a search for lower electronic states, 2 runs (144 to 178 atoms): 102 to 217 s each on 16 vCPUs (AMD EPYC, Intel Xeon).", "RPBE single point on a slab in our DFT code, with a search for lower electronic states, 2 runs (144 to 178 atoms): 76 to 330 s each on 16 vCPUs (AMD EPYC, Intel Xeon).", "searches for saddles and their ends with a learned potential, and not DFT (178 atoms): 52 s on one shared H100.", "a run of our DFT code that needed more memory (178 atoms): 315 s on 16 vCPUs (AMD EPYC).", "rev-vdW-DF2 single point on a slab in our DFT code, with a search for lower electronic states (178 atoms): 390 s on 32 vCPUs (Intel Xeon).", "rev-vdW-DF2 force constants of an adsorbate by finite differences in our DFT code, 6 runs (178 atoms): 1,455 to 2,844 s each on 16 vCPUs (AMD EPYC, Intel Xeon)."]}